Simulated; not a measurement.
{"formula": "BaPt2In2", "space_group": "I4/mmm", "property": "orbital make-up of the electronic states", "method": {"name": "r²SCAN, with Löwdin's projections of the states", "program": "our DFT code", "known_error": "In our tests on 61 crystals, our DFT code and VASP agreed within 0.05 eV on a centre and 1 point on a share nine times in ten, but another choice of orbitals often changes a share by 10 to 60% of itself, and typically moves a centre by 0.1 eV, or by 0.3 for an early metal's d and 0.7 for a metal's p."}, "notes": ["Our DFT code projects the states on free atoms' orbitals, made orthogonal by Löwdin's method, and our own script averages over energy, so counts and shares are approximate.", "A shell's centre is the mean energy of the middle 80% of its filled states, over all its element's atoms, and its marks are the means around their 10% and 90% points. Its count includes its share of the bonds, so a formally empty shell has one too.", "Energies are from the Fermi level, and states are counted down to −12 eV, or −17 for Ba 5p, In 5s and In 5p. A shell may have gaps between its marks, so its centre is a mean and needn't be a level. Weight in a distant band can pull a mark far out, and the centre too.", "Densities of states are of both spins, and are converged to about 5%, except beside narrow peaks and in dips. Those at the Fermi level are averaged over about 0.1 eV, so beside a steep edge they take in its tail.", "The rest of the states lies in shells that aren't named, such as most elements' outer s, or in no orbital, as between the atoms. Most metals' empty p shells aren't projected on, so their neighbours' counts and shares take in part of that weight.", "The empty d shell of Ba is projected on for the shares, and not for the counts.", "The d shell of Ba is wide enough to take in part of the neighbours' states, so its weight at the Fermi level can be too high.", "These states are calculated without spin–orbit coupling, which would split Ba 5p, In 5p and Pt 5d."], "caution": "The crystal's structure or ground state is in some doubt; see the notes after the results.", "structure": {"cell": {"a": 4.948, "c": 10.315}, "sites": [["Ba", "2a", 0, 0, 0], ["Pt", "4d", 0, 0.5, 0.25], ["In", "4e", 0, 0, 0.3537]], "relaxed_in": "r²SCAN", "starting_structure": "a calculated one from the Open Quantum Materials Database"}, "values": {"filled_shells": {"Ba 5p": {"electrons_per_atom": 6.0, "centre_eV": -13.75, "lower_mark_eV": -13.8, "upper_mark_eV": -13.3}, "Pt 5d": {"electrons_per_atom": 9.2, "centre_eV": -2.87, "lower_mark_eV": -4.1, "upper_mark_eV": -1.7}, "In 5s": {"electrons_per_atom": 1.3, "centre_eV": -5.94, "lower_mark_eV": -7.7, "upper_mark_eV": -1.4}, "In 5p": {"electrons_per_atom": 2.2, "centre_eV": -2.98, "lower_mark_eV": -6.7, "upper_mark_eV": -0.5}}, "states_at_the_fermi_level_per_eV_per_atom": 0.38, "mean_states_per_eV_per_atom_in_ranges_from_the_fermi_level": {"−1.5 to 0 eV": 0.45, "−0.3 to 0 eV": 0.47, "0 to 0.3 eV": 0.38, "0 to 1.5 eV": 0.52}, "shares_at_the_fermi_level_percent": {"In 5p": 35, "Pt 5d": 26, "Ba 5d": 17, "In 5s": 11, "the rest": 10}, "states_at_the_fermi_level_per_eV_per_atom_of_its_element": {"Ba 5d": 0.33, "Pt 5d": 0.25, "In 5s": 0.1, "In 5p": 0.33}}, "ground_state": {"method": "r²SCAN", "program": "our DFT code", "energy_above_hull_meV_per_atom": 71, "magnetic_order": "none"}, "notes_on_the_results": {"notes": ["Within 1.5 eV of the Fermi level the density of states, per eV and atom and averaged over about 0.1 eV, is highest (0.71) at +0.50 eV. Within 1.5 eV of the Fermi level it is lowest (0.29) at −0.80 eV.", "The remaining notes are on the crystal's structure and ground state.", "Another structure of this formula, one from the Materials Project in space group I4/mmm too but with its atoms arranged differently, lies 70 meV per atom below the crystal."]}, "run_times": {"this_property": ["Our DFT code, r²SCAN single point with density of states, 2 runs (5 atoms, 8×8×8 k-mesh, 15×15×15 k-mesh for the density of states): 40 to 65 s each on 4 vCPUs (Intel Xeon).", "Of these, the runs added for the analysis of the shells (methods run: r²SCAN) used 2.7 vCPU-minutes.", "Of these, the runs added for the analysis of the Fermi level (methods run: r²SCAN) used 4.3 vCPU-minutes.", "A calculation may also rest on runs that weren't added for it."]}}